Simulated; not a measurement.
{"material": "amorphous Si₅₅C₄₅ at 2.680 g/cm³", "nominal_atomic_percent": {"C": 45.0, "Si": 55.0}, "how_its_cells_were_made": "Learned potentials (NEPs) cooled 6 melts of about 100 atoms (starting temperature 3400 to 3800 K) at 8.2 to 520 K/ps, at the stated density. Of several coolings of each, the amorphous one of lowest energy was annealed by the learned potential PET-MAD. The amorphous ones were 1 from NEP89 and 5 from the NEP fitted to PBEsol. VASP, in r²SCAN+rVV10 without spin, then relaxed each glass's atoms at 0 K. Springs hindered gas molecules from forming while it was hot. The density is an input. So fast a quench leaves far more dangling bonds than a real film has, and the composition may really crystallise or unmix.", "cell": "Number 6 of 6. One cell's values scatter about the glass's.", "atoms_in_the_cell": {"C": 45, "Si": 55}, "structure": {"method": "A learned potential's quench, last relaxed in r²SCAN+rVV10 by our DFT code.", "cubic_cell_side_angstrom": 10.891, "positions_angstrom": {"C": [[9.76, 3.22, 8.46], [3.09, 8.58, 1.11], [0.42, 3.15, 2.85], [4.63, 1.92, 3.52], [1.82, 0.75, 4.75], [9.62, 10.31, 0.7], [4.49, 0.14, 1.1], [1.54, 0.45, 1.77], [4.91, 3.06, 6.26], [7.37, 1.42, 5.25], [2.23, 3.9, 4.73], [9.06, 7.94, 2.77], [4.55, 4.99, 3.17], [5.47, 5.95, 7.2], [5.19, 7.54, 9.6], [6.89, 10.29, 10.07], [7.15, 0.35, 2.33], [8.26, 7.54, 10.66], [5.98, 8.14, 1.79], [6.42, 7.1, 4.41], [10.08, 9.23, 8.93], [1.28, 4.82, 9.97], [3.05, 3.21, 1.06], [7.89, 4.44, 6.38], [9.8, 8.31, 5.91], [9.12, 0.26, 6.92], [10.88, 2.28, 0.32], [10.37, 2.55, 5.52], [9.82, 5.16, 1.14], [7.37, 4.88, 9.64], [1.41, 6.24, 6.79], [4.11, 9.55, 4.09], [1.11, 8.79, 3.59], [6.98, 2.07, 8.34], [9.93, 6.2, 8.13], [6.17, 2.47, 0.62], [7.38, 5.33, 2.09], [2.02, 7.68, 9.02], [9.92, 10.78, 3.81], [0.37, 7.79, 0.52], [1.66, 5.9, 2.18], [4.61, 4.24, 9.27], [10.19, 5.48, 4.43], [1.21, 2.1, 8.42], [1.65, 10.58, 10.03]], "Si": [[6.27, 3.25, 9.76], [9.4, 4.11, 5.35], [2.03, 4.54, 6.49], [4.15, 3.58, 4.38], [6.18, 0.32, 8.31], [5.64, 8.84, 5.11], [1.56, 10.49, 6.31], [7.36, 3.32, 2.01], [1.45, 2.36, 1.53], [4.5, 9.28, 2.18], [2.78, 10.44, 0.65], [4.9, 7.73, 7.49], [8.03, 8.12, 6.76], [8.85, 10.51, 9.87], [6.92, 6.16, 6.03], [9.1, 5.99, 2.79], [4.46, 2.04, 1.61], [3.77, 0.52, 4.59], [8.83, 1.53, 8.4], [6.29, 0.5, 0.66], [9.54, 8.38, 0.95], [0.94, 10.7, 3.39], [0.97, 4.81, 3.56], [8.71, 4.71, 8.22], [1.03, 2.45, 4.49], [5.76, 5.77, 9.07], [4.26, 1.2, 6.93], [9.86, 3.27, 1.6], [0.92, 6.1, 8.62], [6.52, 8.4, 10.75], [9.01, 7.7, 8.86], [2.16, 0.63, 8.35], [0.55, 5.84, 0.61], [6.57, 1.65, 3.58], [10.52, 6.62, 6.25], [2.61, 7.63, 7.09], [7.23, 8.35, 3.18], [3.29, 4.99, 1.89], [8.87, 0.03, 2.29], [6.78, 2.76, 6.51], [0.31, 0.44, 0.34], [10.32, 9.77, 7.1], [0.26, 3.01, 7.18], [7.33, 10.44, 6.43], [3.45, 7.56, 10.39], [0.34, 3.12, 9.65], [4.29, 4.41, 7.37], [3.13, 4.38, 10.42], [9.24, 1.05, 5.27], [10.13, 8.82, 4.1], [0.82, 8.86, 9.84], [2.53, 8.74, 4.94], [5.86, 6.19, 2.85], [1.6, 7.83, 2.0], [8.14, 5.69, 0.32]]}}, "density": {"method": "It's an input.", "g_per_cm3": 2.68}, "pressure": {"method": "The static pressure at that density, in r²SCAN+rVV10 by our DFT code.", "known_error": "It was within 1.5 GPa of VASP's in 19 films. It depends on the quench, and isn't a prediction of a deposited film's stress.", "gpa": -9.9}, "thermal_conductivity": {"method": "Calculated by the harmonic theory of Allen and Feldman, in r²SCAN+rVV10 without spin, by our plane-wave PAW DFT code. That relaxed the cell's atoms again at its volume, to 0.003 eV/Å, and found its force constants by perturbation theory, at 500 eV and the k-point (¼, ¼, ¼). They were interpolated to 4×4×4 wavevectors. The long-ranged forces of the Born charges are left out in this cell, where the filled and empty levels at that k-point, which may be a defect's, lie within 0.5 eV, and the levels there are smeared by 0.05 eV. A mode's diffusivity sums its couplings to the others by the heat flux, and we gave that sum's delta function a Gaussian's standard deviation of 1.6 meV, which is four spacings of the lower half of the modes. The modes have Bose–Einstein statistics, and the structure is frozen at every temperature. Anharmonicity, the long free paths of sound waves, any electrons' heat and a film's interfaces are left out.", "known_error": "It failed its check, and can read far too low. For 17 films of silicon nitride, silicon and carbon at room temperature, it gave a median 0.7 of the measured value, and 0.4 to 1.0 for eight in ten. It told them apart no better than one constant does. Hydrogenated silicon came out at a third of the measured value, and a bulk diamond-like carbon at under a tenth. Three carbon films read 0.8 to 1.5 at room temperature, and 0.4 to 0.9 at 100 K.", "cautions": ["Some of these results are doubtful; see the notes after them."], "at_300_k_w_per_m_k": 1.19, "along_x_y_and_z_at_300_k_w_per_m_k": [1.25, 1.14, 1.17], "by_temperature_w_per_m_k": {"100 K": 0.487, "150 K": 0.771, "200 K": 0.967, "250 K": 1.1, "300 K": 1.19, "400 K": 1.3, "500 K": 1.36, "600 K": 1.39}, "notes_on_the_results": {"cautions": ["In this cell, halving or doubling the Gaussian changes the value at 100 K by 17%."]}}, "run_times": ["r²SCAN+rVV10 relaxation, perturbation theory and Allen–Feldman sums in our DFT code (100 atoms): 460 s on 16 vCPUs (AMD EPYC)."]}